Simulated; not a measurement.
{"formula": "Cu2HgSiTe2Se2", "space_group": "C2", "property": "a calculation that gave no result", "of": {"calculation": "the study of a defect", "settings": {"put": "Ce", "on": "Hg", "light": true}}, "method": {"name": "the study of a defect, for the crystal as relaxed in r²SCAN+rVV10", "program": "VASP 6.6.1"}, "notes": ["The remaining notes are on the crystal's structure and ground state.", "r²SCAN+rVV10 puts Cu's and Ag's filled d levels too high, so such a compound's gap is typically 0.6 to 1.1 eV too narrow, and can close."], "structure": {"cell": {"a": 12.661, "b": 5.932, "c": 5.909, "beta": 116.7}, "sites": [["Cu", "4c", 0.2499, 0, 0.2774], ["Hg", "2a", 0, 0.507, 0], ["Si", "2b", 0, 0.0332, 0.5], ["Te", "4c", 0.1391, 0.7859, 0.8607], ["Se", "4c", 0.1297, 0.2366, 0.4011]], "relaxed_in": "r²SCAN+rVV10", "starting_structure": "a calculated one from the Open Quantum Materials Database"}, "ground_state": {"method": "r²SCAN+rVV10", "program": "our DFT code", "energy_above_hull_meV_per_atom": 31, "magnetic_order": "none"}, "notes_on_the_results": {"notes": ["Its levels aren't settled, since at a charge of +2 and 0 a run didn't finish or didn't settle."]}, "run_times": {"this_calculation": ["Our DFT code, r²SCAN single point, 2 runs (8 atoms): 9 s (48 k-points) and 23 s (200 k-points) on 4 vCPUs (AMD EPYC).", "Our DFT code, r²SCAN single point with band energies (8 atoms, 135 k-points, bands at 172 k-points): 20 s on 16 vCPUs (AMD EPYC).", "Our DFT code, r²SCAN single point with band energies (8 atoms, 135 k-points, bands at 5 k-points): 14 s on 4 vCPUs (AMD EPYC).", "Our DFT code, HSE06 single point with band energies, 2 runs (8 atoms, 75 k-points): 95 s (bands at 1 k-point) and 2.4 min (bands at 5 k-points) on 16 vCPUs (AMD EPYC).", "Our DFT code, HSE06 single point (8 atoms, 75 k-points): 59 s on 16 vCPUs (AMD EPYC).", "Our DFT code, r²SCAN single point with band energies (8 atoms, 5×5×5 k-mesh, bands at 4 k-points): 13 s on 4 vCPUs (AMD EPYC 9R45).", "Our DFT code, r²SCAN DFPT permittivity and Born charges with their ground state (8 atoms, 50 k-points): 7.2 min on 4 vCPUs (AMD EPYC 9R45).", "Our DFT code, r²SCAN DFPT Γ-point phonons with their ground state (8 atoms, 50 k-points): 57 min on 4 vCPUs (Intel Xeon 6975P-C)."]}}